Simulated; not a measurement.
{"fragment": "Cu(hfac)(cod)", "formula": "CuC13H13O2F6", "covered_by": "Al*, 29 in the cell, or 15.9 a nm²", "abbreviations": {"cod": "1,5-cyclooctadiene, C8H12", "hfac": "hexafluoroacetylacetonate, C5HO2F6"}, "face": "θ-CuAl₂(001)", "about": "Part of a network of reactions for the thermal atomic layer deposition of CuAl2 on itself. The slab was cut from the crystal at rev-vdW-DF2's lattice (a = 6.044, c = 4.870 Å), and is 7.1 Å thick, with its lowest 55% of atoms held and Al outermost. In rev-vdW-DF2 it had the lowest surface energy of 29 endings of 9 low-index faces that aren't polar, each in its smallest cell, at chemical potentials midway between those of the film's equilibria with its two neighbouring solids. In rev-vdW-DF2's tests of this slab with Cl, CO and an adatom, a finer k-mesh than the energies' moved an energy of adsorption by up to 0.07 eV (5.8%), a wider cell (where the site was the same) by 0.02 eV (1.8%), and more held layers by 0.10 eV (8.0%), where the percentages are of those energies' mean size. The film is taken to be this form of the crystal, though it may grow in another, or be amorphous.", "method": "Plane-wave PAW DFT in our DFT code. rev-vdW-DF2 made the structures and vibrations, from starts that learned potentials proposed, and r²SCAN+rVV10, optB88-vdW and RPBE are single points on those structures. optB88-vdW is close kin to rev-vdW-DF2, so their agreement shows little. RPBE has no dispersion, so it binds large fragments too weakly, to the slab and to each other. A star marks what is adsorbed. Energies are electronic, with no zero-point energy unless they say so. PET-MAD ran with D3 dispersion. The slab is Al80Cu30, with its lowest 60 atoms held, in a cell of 1.83 nm² by 30 Å, with a dipole correction. Its k-mesh is 2×2 shifted for structures and 3×3 for energies, which are extrapolated from a Gaussian smearing of 0.2 eV. Each energy had a search for lower electronic states. rev-vdW-DF2's also tested for a magnet, and the other methods have spin only where it found one. In a bond or a structure the slab's atoms are marked (s) and the layer's (l), and z is from the slab's highest atom under the layer alone. Atoms count as bonded within 1.22 times the sum of their covalent radii plus 0.1 Å, and hollows of different stacking aren't told apart. Wavenumbers are with the slab held still, so by the reduced mass the stretch of a bond to one of its atoms is too low, by up to about half where that atom is much the lighter. The layer is held still too, so the stretch of a heavy atom's bond to one of its light atoms can be several times too low. The layer serves as the surface. Its atoms stay near their places in the lowest arrangement found in which all touch the slab, and none of the slab's moves by over about 1.8 Å. Each energy is taken against that layer alone. Whatever the equation names is added to the whole layer. Whether such a layer would form, or last at a process's temperature, isn't tested here.", "the_layer_alone_in_rev-vdW-DF2": {"copies_by_their_bonds": {"Al to 4 Al and 1 Cu": 9, "Al to 2 Al": 7, "Al to 1 Al": 7, "no bond to the slab": 3, "Al to 3 Al": 2, "Al to 3 Al and 1 Cu": 1}, "contacts_of_bonding_length_between_copies": {"Al–Al": 73}}, "known_errors": ["Against 9 binding energies of H, O and small molecules on Ru, Rh and Ir, derived from measurements, the mean absolute error was 0.33 eV (29% of the mean size) in rev-vdW-DF2, 0.49 (43%) in r²SCAN+rVV10, 0.33 (29%) in optB88-vdW and 0.29 (25%) in RPBE. In rev-vdW-DF2, all of them were too strong. RPBE's error is mostly that of NH₃ and two alkanes, which it binds too weakly or not at all. In rev-vdW-DF2, 7 differences between them of over 0.2 eV (0.61 on average) were 25% off, and 100% had the right sign. So rev-vdW-DF2 missed our pass mark (0.2 eV and 25%, with differences under 50% off and 85% right in sign). Trends between faces are barely tested. No measured case had a halogen, a precursor or a large ligand, or was on Mo or a compound.", "In all 26 whole reactions that were checked against tabulated enthalpies (of metal halides, carbonyls and RuO₄), all four methods put the way from the gaseous precursor to the film too far uphill, by a mean 1.6 to 1.9 eV a molecule (47% to 57% of the mean size). Their spread doesn't show this error, and how it's shared among the steps is unknown.", "That check is of clean faces. Among spectators only two values were checked, water's binding among O on Ru and CO's barrier to burning among O on Rh (with 0.44 of a layer, against the measured 0.5), and the mean absolute error was 0.18 eV (20% of the mean size) in rev-vdW-DF2, 0.33 (37%) in r²SCAN+rVV10, 0.18 (21%) in optB88-vdW and 0.27 (30%) in RPBE. These are too few for a pass.", "A lower arrangement may exist. A fragment that is no step's reactant has seldom had such a start.", "Of 161 random states and tops on covered faces, a search twice as long from another seed found one lower by over 0.1 eV for 29 (18%), by 1.12 eV at most, and only a higher one for 25. It found one for 1 of the 2 that had none.", "In 14 random cases with no spin in the narrower cells, VASP's r²SCAN+rVV10 gave the saddles' heights over their two ends within 0.008 eV of this program's on average (1.0% of their mean size), and 0.04 eV at worst."], "search": "The learned potential PET-MAD relaxed 112 starts, and then 96 changes to the lowest. The starts brought the free molecule down onto the layer, so a lower form may lie behind a barrier. Another learned potential relaxed the lowest again, with more starts. DFT relaxed 4 of the proposed structures.", "reaction": "Cu(hfac)(cod)(g) → Cu(hfac)(cod)*", "its_energy_eV": {"covered": {"rev-vdW-DF2": -2.92, "r²SCAN+rVV10": -3.08, "optB88-vdW": -3.26, "RPBE": -0.86, "range": "2.40 eV, 95% of their mean size (0.34 eV without RPBE)", "signs": "agree"}, "clean": {"rev-vdW-DF2": -3.12, "r²SCAN+rVV10": -3.27, "optB88-vdW": -3.44, "RPBE": -0.78}}, "rise_from_the_clean_face_eV": {"rev-vdW-DF2": 0.2, "r²SCAN+rVV10": 0.19, "optB88-vdW": 0.17, "RPBE": -0.08, "range": "0.28 eV, 175% of their mean size (0.03 eV without RPBE)", "signs": "differ, but only by RPBE's"}, "in_rev-vdW-DF2": {"bonded": "Cu to 2 Al; O to 1 Al (×2); C to 1 Al", "bonded_on_the_clean_face": "Cu to 1 Al; O to 1 Al; C to 1 Al; O to 2 Al", "bonds_to_the_slab_Å": {"Cu1–Al(l)": [2.47, 2.77], "O22–Al(l)": [1.8], "C26–Al(l)": [2.13], "O27–Al(l)": [1.8]}, "own_bonds_Å": {"Cu1–C2": 2.21, "Cu1–C4": 2.25, "C2–C4": 1.37, "C4–C6": 1.51, "C6–C9": 1.56, "Cu1–C12": 2.18, "C9–C12": 1.51, "Cu1–C14": 2.23, "C12–C14": 1.37, "C14–C16": 1.51, "C2–C19": 1.51, "C16–C19": 1.55, "O22–C23": 1.33, "C23–C24": 1.35, "C24–C26": 1.49, "Cu1–O27": 2.09, "C26–O27": 1.45, "C26–C28": 1.51, "C28–F29": 1.37, "C28–F30": 1.36, "C28–F31": 1.36, "C23–C32": 1.52, "C32–F33": 1.36, "C32–F34": 1.35, "C32–F35": 1.36}, "bader_charge_e": "not given, as its basins were doubtful", "work_function_eV": {"the_layer_alone": 4.29, "with_it": 4.04}, "structure_Å": "Cu1 0.00 0.00 5.16; C2 -0.64 1.88 6.13; H3 -0.17 2.63 5.48; C4 -1.78 1.28 5.67; H5 -2.13 1.59 4.68; C6 -2.72 0.42 6.48; H7 -2.77 0.82 7.51; H8 -3.74 0.53 6.06; C9 -2.39 -1.09 6.51; H10 -2.87 -1.55 7.40; H11 -2.84 -1.58 5.64; C12 -0.92 -1.44 6.52; H13 -0.65 -2.39 6.05; C14 0.06 -0.79 7.24; H15 1.06 -1.23 7.25; C16 -0.18 0.37 8.18; H17 -1.17 0.26 8.64; H18 0.55 0.31 9.00; C19 -0.05 1.76 7.51; H20 -0.49 2.52 8.18; H21 1.02 2.01 7.44; O22 1.93 3.56 4.21; C23 2.59 3.31 5.34; C24 3.23 2.17 5.70; H25 3.75 2.17 6.65; C26 3.26 0.93 4.88; O27 1.95 0.43 4.54; C28 3.98 -0.18 5.63; F29 3.41 -0.46 6.85; F30 5.27 0.17 5.90; F31 4.00 -1.35 4.95; C32 2.54 4.49 6.29; F33 3.17 5.58 5.77; F34 3.12 4.24 7.49; F35 1.25 4.86 6.54; Al(l) -1.00 -0.98 3.12; Al(l) 1.43 0.31 2.81; Al(l) 1.97 2.99 2.50; Al(l) 4.15 1.32 2.99"}, "doubts": ["Some of these results are doubtful; see the notes after them."], "notes_on_the_results": {"doubts": ["Cu(hfac)(cod)* moves an atom of the slab or the layer by 1.56 Å, so it doesn't simply lie on the face as that was cut.", "In rev-vdW-DF2 4 of 5 starts of Cu(hfac)(cod)* on the clean face didn't stay as they were. The lowest of those became Cu(cod)* + hfac*, 0.62 eV below the given state, which may be short-lived.", "On PET-MAD 19 of 112 starts of Cu(hfac)(cod)* on the clean face broke up, so it may split as it lands. Its state is only the lowest that stayed whole."]}, "run_times": ["a search for a fragment's layers with the learned potential PET-MAD (140 atoms): 4,751 s on 16 vCPUs (AMD EPYC).", "anneals by molecular dynamics, and relaxations with a learned potential, and not DFT (139 atoms): 157 s on one shared H100.", "relaxations with a learned potential, and not DFT, 2 runs (139 to 174 atoms): 3 to 54 s each on one shared H100.", "rev-vdW-DF2 relaxation of a slab in our DFT code, 9 runs (139 to 174 atoms): 76 to 1,152 s each on 16 vCPUs (AMD EPYC, Intel Xeon).", "rev-vdW-DF2 single point on a slab in our DFT code, with a search for lower electronic states, 2 runs (139 atoms): 48 to 547 s each on 16 vCPUs (AMD EPYC, Intel Xeon).", "a search for a fragment's poses with the learned potential PET-MAD (174 atoms): 3,572 s on 16 vCPUs (Intel Xeon).", "a run of our DFT code that needed more memory, 3 runs (139 to 174 atoms): 248 to 433 s each on 16 vCPUs (AMD EPYC, Intel Xeon).", "rev-vdW-DF2 single point on a slab in our DFT code, with a search for lower electronic states, 3 runs (139 to 174 atoms): 186 to 233 s each on 32 vCPUs (AMD EPYC, Intel Xeon).", "r²SCAN+rVV10 single point on a slab in our DFT code, with a search for lower electronic states, 2 runs (139 to 174 atoms): 309 to 388 s each on 16 vCPUs (AMD EPYC, Intel Xeon).", "optB88-vdW single point on a slab in our DFT code, with a search for lower electronic states, 2 runs (139 to 174 atoms): 80 to 200 s each on 16 vCPUs (AMD EPYC, Intel Xeon).", "RPBE single point on a slab in our DFT code, with a search for lower electronic states, 2 runs (139 to 174 atoms): 186 to 277 s each on 16 vCPUs (Intel Xeon).", "rev-vdW-DF2 force constants of an adsorbate by finite differences in our DFT code, 6 runs (174 atoms): 1,273 to 2,838 s each on 16 vCPUs (AMD EPYC, Intel Xeon)."]}